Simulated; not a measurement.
{"material": "P6₃/mmc TaS₂(0001) on Fm-3m Cu(111)", "family": "joints between two conductors", "design": {"substrate": "Cu", "film": "TaS2", "fit": 1}, "method": "One abrupt interface between two stoichiometric slabs in vacuum, at 0 K, with the film strained to the substrate. Indices are on the axes of each space group's standard setting. Each crystal was relaxed beforehand in r²SCAN+rVV10 in VASP. The learned potential PET-MAD ranked its faces and endings, and with D3 chose the arrangement, and but for magnetic metals and some other magnets set the film's thinning and inner displacements and each slab's far face, which DFT holds as they are. r²SCAN+rVV10 in our DFT code (PAW, 480 eV, dipole correction) relaxed up to 6 Å on each side of the interface, and the same atoms of each slab alone, for up to three pairs of endings. The values are those of the pair with the highest work of separation less the cost of its two cuts, which is the potential's less what the bare slabs gain in DFT.", "check_against_measurements": {"summary": "The works were compared with published values for 30 pairs. The 6 pairs of solid elements, whose values rest on estimated surface energies, were 0.27 J/m² off (root mean square), but the 24 of a metal on a carbide, nitride or boride, mostly measured as liquid drops and then raised by 28% (the median by which the solid metals' calculated surface energies exceed their liquids' measured surface tensions), were 1.3 J/m² too high on average, and their differences hardly beat predicting none (1.15 against 1.26 J/m²). The work functions of 41 faces, nearly all of elements, were 0.31 eV off, and 0.11 eV too low on average. Works between other compounds, and the distance, are unchecked. About a fifth of the library was added after this comparison: most of its magnets, ordered alloys and semimetals, every crystal of over 24 atoms, and those with Pr, Nd or a noble gas.", "properties": {"work of separation": {"bar": "missed, with an error in a change of 1.18 J/m², against a bar of 0.45 and 1.44 for predicting no change", "least_change_taken_as_resolved": "1.45 J/m²"}, "contact potential": {"bar": "missed, with an error in a change of 0.41 eV, against a bar of 0.30 and 0.82 for predicting no change", "least_change_taken_as_resolved": "0.45 eV"}}}, "warnings": ["Nothing tests how far the two crystals would react in time, or whether this interface could be grown. Other faces, endings or oxygen contents can give very different values."], "substrate": {"formula": "Cu", "space_group": "Fm-3m", "lattice_lengths_A": [3.569, 3.569, 3.569], "face": "(111)", "cells_in_the_ending": 1, "outer_planes_before_relaxing": "Cu, Cu at 2.1 Å", "bare_work_function_eV": 4.94}, "film": {"formula": "TaS2", "space_group": "P6_3/mmc", "lattice_lengths_A": [3.322, 3.322, 12.152], "face": "(0001)", "cells_in_the_ending": 1, "outer_planes_before_relaxing": "S, Ta at 1.6 Å", "on_the_relaxed_bare_face": "each element's outermost atom lies at a depth of 0.0 Å for S and 1.6 Å for Ta", "note": "The lattice lengths are the unstrained crystal's, and the bare levels the strained film's.", "bare_work_function_eV": 6.13}, "fit": "4 cells of TaS₂(0001) on 7 of Cu(111), with [2-1-10] along [2-31], in 38.6 Å² and 66 atoms; the film is strained by +0.5% and +0.5% in the plane and −0.4% along its normal", "values": {"work_of_separation_J_per_m2": 1.65, "shortest_distance_across_A": 2.21, "contact_potential_eV": 1.2}, "standard_errors": {}, "definitions": {"work_of_separation_J_per_m2": "The energy to part the interface into two relaxed slabs, with the film still strained.", "shortest_distance_across_A": "The shortest distance between an atom of the substrate and one of the film.", "contact_potential_eV": "The film's work function less the substrate's, on the bare faces that join."}, "search": ["the learned potential PET-MAD, with D3's dispersion, relaxed 32 placings, and has a work of separation of 1.88 J/m² for this one", "TaS₂ ends, before relaxing and in one cell of its face, in S, Ta at 1.6 Å"], "other_endings": [], "bonding": "shortest distance across 2.21 Å (S–Cu, the film's atom first); contacts within 1.17 times their covalent radii and 0.7 Å of both atoms' shortest: S–Cu 18.1 per nm² at 2.21–2.48 Å", "structure": {"cell_A": [[-1.262, 6.557, 0.0], [-5.048, -4.372, 0.0], [0.0, 0.0, 34.56]], "symbols": "Cu Cu Cu Cu Cu Cu Cu Cu Cu Cu Cu Cu Cu Cu Cu Cu Cu Cu Cu Cu Cu Cu Cu Cu Cu Cu Cu Cu Cu Cu Cu Cu Cu Cu Cu Cu Cu Cu Cu Cu Cu Cu S Ta S S Ta S S Ta S S Ta S S Ta S S Ta S S Ta S S Ta S", "substrate_atoms": 42, "positions_from_the_learned_potential_A": [[-2.52, -1.46, 6.58], [-3.79, -0.73, 8.6], [-3.78, -2.18, 10.64], [-2.51, -1.45, 12.67], [-3.76, -0.72, 14.69], [-3.79, -2.13, 16.74], [-3.79, 0.72, 6.58], [-5.05, 1.45, 8.6], [-5.04, 0.0, 10.64], [-3.78, 0.73, 12.66], [-5.05, 1.44, 14.7], [-5.03, -0.04, 16.69], [-1.26, 0.72, 6.58], [-2.52, 1.45, 8.6], [-2.52, 0.0, 10.64], [-1.26, 0.74, 12.68], [-2.54, 1.48, 14.69], [-2.5, 0.04, 16.7], [-2.52, 2.91, 6.58], [-3.79, 3.64, 8.6], [-3.78, 2.19, 10.64], [-2.52, 2.92, 12.67], [-3.79, 3.66, 14.71], [-3.83, 2.2, 16.7], [-5.05, 2.91, 6.58], [-5.05, -2.92, 8.6], [-6.3, 2.19, 10.64], [-5.05, 2.92, 12.68], [-5.04, -2.91, 14.72], [-6.27, 2.18, 16.74], [-5.05, -1.46, 6.58], [-1.26, 3.64, 8.6], [-1.26, 2.19, 10.64], [-5.04, -1.45, 12.68], [-1.26, 3.63, 14.71], [-1.3, 2.16, 16.73], [-1.26, 5.1, 6.58], [-1.26, -0.73, 8.6], [-2.52, 4.37, 10.64], [-1.26, 5.1, 12.67], [-1.24, -0.72, 14.71], [-2.52, 4.38, 16.69], [-2.49, -0.66, 27.98], [-3.12, -2.48, 26.43], [-2.49, -0.66, 24.89], [-2.48, 4.44, 21.96], [-3.13, -2.47, 20.43], [-2.48, 4.44, 18.92], [-3.12, 2.62, 27.98], [-3.75, 0.8, 26.43], [-3.12, 2.62, 24.89], [-1.86, 1.16, 21.94], [-3.75, 0.8, 20.42], [-1.85, 1.14, 18.84], [-5.02, -2.85, 27.98], [-0.6, -0.3, 26.43], [-5.01, -2.84, 24.89], [-5.0, 2.25, 21.94], [-0.58, -0.29, 20.43], [-4.99, 2.27, 18.83], [-5.65, 0.43, 27.98], [-1.23, 2.98, 26.43], [-5.64, 0.43, 24.89], [-4.38, -1.01, 21.95], [-1.23, 2.97, 20.43], [-4.4, -1.01, 18.84]], "relaxed_positions_A": [[-2.52, -1.46, 6.58], [-3.79, -0.73, 8.6], [-3.78, -2.18, 10.64], [-2.52, -1.45, 12.68], [-3.75, -0.73, 14.73], [-3.78, -2.15, 16.81], [-3.79, 0.72, 6.58], [-5.05, 1.45, 8.6], [-5.04, 0.0, 10.64], [-3.79, 0.73, 12.68], [-5.05, 1.43, 14.73], [-5.02, -0.04, 16.75], [-1.26, 0.72, 6.58], [-2.52, 1.45, 8.6], [-2.52, 0.0, 10.64], [-1.26, 0.74, 12.7], [-2.54, 1.47, 14.73], [-2.49, 0.03, 16.74], [-2.52, 2.91, 6.58], [-3.79, 3.64, 8.6], [-3.78, 2.19, 10.64], [-2.53, 2.92, 12.68], [-3.79, 3.65, 14.74], [-3.82, 2.2, 16.75], [-5.05, 2.91, 6.58], [-5.05, -2.92, 8.6], [-6.3, 2.19, 10.64], [-5.05, 2.91, 12.7], [-5.04, -2.92, 14.77], [-6.26, 2.17, 16.81], [-5.05, -1.46, 6.58], [-1.26, 3.64, 8.6], [-1.26, 2.19, 10.64], [-5.04, -1.46, 12.69], [-1.26, 3.62, 14.74], [-1.29, 2.16, 16.8], [-1.26, 5.1, 6.58], [-1.26, -0.73, 8.6], [-2.52, 4.37, 10.64], [-1.26, 5.1, 12.68], [-1.24, -0.72, 14.74], [-2.51, 4.38, 16.74], [-2.49, -0.68, 28.02], [-3.12, -2.5, 26.47], [-2.48, -0.67, 24.93], [-2.49, 4.43, 21.98], [-3.14, -2.48, 20.47], [-2.49, 4.43, 18.95], [-3.12, 2.6, 28.02], [-3.75, 0.78, 26.47], [-3.12, 2.6, 24.93], [-1.86, 1.14, 21.99], [-3.75, 0.79, 20.47], [-1.86, 1.13, 18.88], [-5.01, -2.86, 28.02], [-0.59, -0.31, 26.47], [-5.01, -2.86, 24.93], [-5.01, 2.24, 21.98], [-0.58, -0.29, 20.47], [-4.99, 2.25, 18.88], [-5.64, 0.42, 28.02], [-1.22, 2.97, 26.47], [-5.64, 0.42, 24.93], [-4.39, -1.03, 21.99], [-1.22, 2.96, 20.48], [-4.4, -1.02, 18.87]], "largest_force_eV_per_A": 0.013}, "run_times": ["structure search with the learned potential PET-MAD and D3 (66 atoms): 131 s on 16 vCPUs (AMD EPYC).", "r²SCAN+rVV10 relaxation of a slab in our DFT code, 3 runs (24 to 66 atoms): 32 to 168 s each on 16 vCPUs (AMD EPYC).", "r²SCAN+rVV10 single point of a slab in our DFT code, 3 runs (24 to 66 atoms): 12 to 196 s each on 16 vCPUs (AMD EPYC, Intel Xeon)."]}